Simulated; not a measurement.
{"formula": "Cu2ZnGeS4", "space_group": "Pmn2_1", "property": "point defect", "of": {"defect": "Cu vacancy"}, "method": {"name": "DD-RSH-CAM supercell at one k-point, with the atoms held where r²SCAN left them after a search in PBEsol, and corrected for its size", "program": "VASP 6.6.1, with our DFT code for the band gap and the permittivities, and pydefect 0.10.1 for the correction", "known_error": "This sort of defect wasn't checked systematically, but donors' levels deeper than 0.1 eV were 0.4 eV from measured ones on average, and anion vacancies' 0.2 eV."}, "notes": ["Charges from +1 to −1 were calculated, in a supercell of 64 atoms whose images lie 11.6 Å apart. There, at one mean-value k-point, away from Γ, VASP relaxed six defect structures with PBEsol, and then, with r²SCAN, the best at each charge that the defect held. A relaxation stops, often at its first step in the second functional, once it is predicted to gain under 4 meV more in the first or 8 meV in the second, and that gain is counted. One that runs out of steps may have up to 50 meV left. The size correction (after Kumagai and Oba) uses a static permittivity of 9.3 to 10.2 by axis.", "A shallow level's depth isn't the hybrid's own, since the model takes its mass and permittivity from the study in r²SCAN.", "The remaining notes are on the crystal's structure and ground state.", "A real form can lie above another if it is made at high pressure or temperature. DFT can also misrank two forms, as r²SCAN puts rutile above anatase, and hcp Co above bcc.", "r²SCAN puts Cu's and Ag's filled d levels too high, so such a compound's gap is typically 0.6 to 1.1 eV too narrow, and can close."], "caution": "Some of these results are doubtful; see the notes after them.", "values": {"host_band_gap_eV": 2.32, "stable_charges": [0, -1], "transition_levels": [{"charges": "0/-1", "above_valence_band_eV": 0.09, "below_conduction_band_eV": 2.23, "kind": "shallow acceptor"}]}, "structure": {"cell": {"a": 7.414, "b": 6.482, "c": 6.17}, "sites": [["Cu", "4b", 0.2492, 0.17, 0], ["Zn", "2a", 0, 0.3437, 0.4924], ["Ge", "2a", 0, 0.6672, 0.9924], ["S", "2a", 0, 0.341, 0.8723], ["S", "2a", 0, 0.678, 0.3571], ["S", "4b", 0.2441, 0.8379, 0.8686]], "relaxed_in": "r²SCAN", "starting_structure": "a calculated one from the Materials Project"}, "ground_state": {"method": "r²SCAN", "program": "our DFT code", "energy_above_hull_meV_per_atom": 6, "magnetic_order": "none"}, "notes_on_the_results": {"notes": ["VASP then ran DD-RSH-CAM on two of the defect's structures and on the perfect cell, with the atoms held. Those are the states that were stable in r²SCAN or might become so, and the hybrid hasn't tested any other charge. The valence-band top is the perfect cell's highest level, moved by r²SCAN's step from its k-point to the true top, and the gap of 2.3 eV is DD-RSH-CAM's by our DFT code. DD-RSH-CAM's share of exact exchange falls from 100% at short range to 13% at long range, which is the inverse of the crystal's electronic permittivity, and is half way between at 0.4 Å. In our tests DD-RSH-CAM gives Cu₂O its measured gap, but makes those of CuCl, CuBr and CuI 0.5 to 0.8 eV too wide.", "As the Fermi level rises through the gap, the defect's charge goes from 0 to −1. (0/−1) is shallow: no deeper state of its hole was found, and a hydrogen-like model with a calculated band mass of 0.64 free-electron masses binds it by roughly 0.091 eV. No positive state was found to be stable in the gap.", "Counting from the valence-band top, the study from r²SCAN's energies, in HSE06's gap of 1.8 eV, has (0/−1) shallow, about 0.091 eV from the valence-band top by a hydrogen-like model.", "At a charge of −1, its 4 nearest S (at first 2.28 to 2.30 Å away) move about 0.05 Å inwards.", "In DD-RSH-CAM some of the charge is in a band at a charge of 0, so that state is left out.", "These further numbers aren't settled. A state at a charge of 0 isn't counted, since some of the charge is in a band. If it is counted, then by DD-RSH-CAM's own states, at 0 and −1, (0/−1) lies 0.26 eV above the valence-band top. The energy of so spread a hole depends on the cell. At its one k-point, the perfect crystal's highest filled level lies 0.15 eV below the valence-band top, and the hole gains up to 0.22 eV by exchange with itself.", "The remaining notes are on the crystal's structure and ground state.", "The crystal lies 6 meV per atom above another structure of this formula, one from our own calculations in space group I-4."]}, "run_times": {"this_property": ["Our DFT code, r²SCAN DFPT permittivity and Born charges with their ground state (16 atoms, 96 k-points, 294-point k-mesh for the density and further k-points of its own for the field's response): 2.2 min on 16 vCPUs (AMD EPYC).", "Our DFT code, RPA@r²SCAN dielectric matrix at one q-point with its ground state (16 atoms, 2 k-points, 1,237 empty bands, 150 eV screening cutoff): 55 s on 16 vCPUs (AMD EPYC).", "Our DFT code, DD-RSH-CAM single point (16 atoms, 54 k-points): 3.2 min on 16 vCPUs (AMD EPYC).", "Our DFT code, DD-RSH-CAM's screened stand-in single point with band energies (16 atoms, 54 k-points, bands at 1 k-point): 2.9 min on 16 vCPUs (AMD EPYC).", "Our DFT code, r²SCAN single point (16 atoms, 36 k-points): 16 s on 4 vCPUs (AMD EPYC).", "Our DFT code, HSE06 single point with band energies (16 atoms, 54 k-points, bands at 1 k-point): 2.0 min on 16 vCPUs (AMD EPYC).", "Our DFT code, r²SCAN single point with band energies (16 atoms, 64 k-points, bands at 4 k-points): 22 s on 4 vCPUs (AMD EPYC).", "Our DFT code, r²SCAN DFPT Γ-point phonons, permittivity and Born charges with their ground state (16 atoms, 96 k-points, 294-point k-mesh for the density and further k-points of its own for the field's response): 3.4 min on 16 vCPUs (AMD EPYC).", "pydefect, finite-size charge corrections, 6 runs: 2 to 3 s each on 4 vCPUs, summing to 16 s.", "Its runs, timed or not, include those on the perfect crystal, and the semilocal search for the defect's structures."]}}